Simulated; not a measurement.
{"formula": "SrScHfPt2", "space_group": "I-4m2", "property": "plasma frequency and Fermi velocity", "method": {"name": "r²SCAN", "program": "The DFT code and BoltzTraP2 26.3.1", "known_error": "In our tests on 28 metals, its plasma frequencies missed the measured ones by 13% in the median and were mostly too high, most of all in the magnets Fe and FeSn, at 1.7 and 2.6 times the measured."}, "notes": ["BoltzTraP2 interpolated the bands from 399 irreducible k-points. The sums over the Fermi surface are at 300 K, without spin–orbit coupling. The plasma frequency is Drude's, unscreened. All electrons are taken to have one mean free path λ, which isn't calculated. Correlations that make electrons heavier are left out."], "values": {"plasma_frequency_eV": 2.92, "rms_fermi_velocity_1e5_m_per_s": 2.73, "resistivity_times_mean_free_path_1e-16_ohm_m2": 18.3, "lowest_plasma_frequency_eV": 2.85, "highest_plasma_frequency_eV": 2.95, "resistivity_times_mean_free_path_along_best_axis_1e-16_ohm_m2": 17.8, "resistivity_times_mean_free_path_along_worst_axis_1e-16_ohm_m2": 18.6}, "structure": {"cell": {"a": 4.573, "c": 11.154}, "sites": [["Sr", "2a", 0, 0, 0], ["Sc", "2c", 0, 0.5, 0.25], ["Hf", "2d", 0, 0.5, 0.75], ["Pt", "4e", 0, 0, 0.3788]], "relaxed_in": "r²SCAN", "starting_structure": "a calculated one from the Alexandria database"}, "ground_state": {"method": "r²SCAN", "program": "dft", "energy_above_hull_meV_per_atom": 49, "magnetic_order": "none"}, "notes_on_the_results": {"notes": ["The plasma frequency is 2.95 eV in the ab plane and 2.85 along c, with a root mean square of 2.92. On their own k-mesh, these sums have 1.02 states per eV and atom at the Fermi level.", "The resistivity times λ is 18.6 × 10⁻¹⁶ Ω m² in the ab plane and 17.8 along c, with a harmonic mean of 18.3."]}, "run_times": {"this_property": ["r²SCAN single point with band energies, 4 runs (5 atoms, 400 k-points): from 13 s (bands at 66 k-points) to 44 s (bands at 320 k-points) on 4 vCPUs, summing to 2.1 min.", "r²SCAN single point with band energies (5 atoms, 400 k-points, bands at 399 k-points): 15 s on 16 vCPUs (AMD EPYC).", "BoltzTraP2, band interpolation and Boltzmann transport, 3 runs (5 atoms): from 3 s (3 bands, 66 irreducible k-points) to 4 s (4 bands, 399 irreducible k-points) on 4 vCPUs (Intel Xeon), summing to 10 s.", "Together these used 13 vCPU-minutes."]}}